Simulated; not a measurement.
{"fragment": "Co(PF2)(PF3)", "formula": "CoP2F5", "face": "CoAl(110)", "about": "Part of a network of reactions for the thermal atomic layer deposition of CoAl on itself. The slab was cut from the crystal at rev-vdW-DF2's lattice (a = 2.839 Å), and is 6.2 Å thick, with its lowest 50% of atoms held and Al and Co outermost. It's the face that NiAl and RhAl have lowest in rev-vdW-DF2, and its surface energy is 5% above that of CoAl's own lowest, (210), at the middle of the film's range of chemical potentials. In rev-vdW-DF2's tests of this slab with Cl, CO and an adatom, a finer k-mesh than the energies' moved an energy of adsorption by up to 0.02 eV (0.8%), a wider cell (where the site was the same) by 0.006 eV (0.3%), and more held layers by 0.04 eV (1.9%), where the percentages are of those energies' mean size. The clean slab has no moment in rev-vdW-DF2, but r²SCAN+rVV10 has a magnetic state that is 41 meV an atom lower, which isn't used.", "method": "Plane-wave PAW DFT. rev-vdW-DF2 made the structures and vibrations, from starts that learned potentials proposed, and r²SCAN+rVV10, optB88-vdW and RPBE are single points on those structures. optB88-vdW is close kin to rev-vdW-DF2, so their agreement shows little, and RPBE has no dispersion, so it binds large fragments too weakly. A star marks what is adsorbed. Each fragment is alone in its cell on a clean face, where a film that grows is crowded and rough. Energies are electronic, with no zero-point energy unless they say so. The slab is Al32Co32, with its lowest 32 atoms held, in a cell of 0.91 nm² by 25 Å, with a dipole correction. Its k-mesh is 2×2 shifted for structures and 3×3 shifted for energies, which are extrapolated from a Gaussian smearing of 0.2 eV. Each energy had a search for lower electronic states. rev-vdW-DF2's also tested for a magnet, and the other methods have spin only where it found one. Free molecules and solids were relaxed in rev-vdW-DF2 too, in cells and meshes of their own, and each method has one cutoff for them and the slab. Atoms count as bonded within 1.22 times the sum of their covalent radii plus 0.1 Å, and hollows of different stacking aren't told apart. Wavenumbers are with the slab held still, so by the reduced mass the stretch of a bond to one of its atoms is too low, by up to about half where that atom is much the lighter.", "search": "The learned potential PET-MAD relaxed 112 starts, which were made by docking it at random sites. It then tried 96 changes to the lowest. Another learned potential relaxed 144 more starts. DFT relaxed 6 of the proposed structures.", "known_errors": ["Against 9 binding energies of H, O and small molecules on Ru, Rh and Ir, derived from measurements, the mean absolute error was 0.33 eV (29% of the mean size) in rev-vdW-DF2, 0.49 (43%) in r²SCAN+rVV10, 0.33 (29%) in optB88-vdW and 0.29 (25%) in RPBE. In rev-vdW-DF2, all of them were too strong. RPBE's error is mostly that of NH₃ and two alkanes, which it binds too weakly or not at all. In rev-vdW-DF2, 7 differences between them of over 0.2 eV (0.61 on average) were 25% off, and 100% had the right sign. So rev-vdW-DF2 missed our pass mark (0.2 eV and 25%, with differences under 50% off and 85% right in sign). Trends between faces are barely tested. No measured case had a halogen, a precursor or a large ligand, or was on Mo or a compound.", "In all 26 whole reactions that were checked against tabulated enthalpies (of metal halides, carbonyls and RuO₄), all four methods put the way from the gaseous precursor to the film too far uphill, by a mean 1.6 to 1.9 eV a molecule (47% to 57% of the mean size). Their spread doesn't show this error, and how it's shared among the steps is unknown.", "A random 75 early fragments were searched again, about three times as hard and from another seed. In rev-vdW-DF2 that found a state over 0.1 eV lower (3% of a mean formation energy) in 6 of them, by at most 0.8 eV. The larger ones among them had had about 50 to 65 starts on PET-MAD, where later ones have 112."], "first_starts_that_became_something_else_on_PET-MAD": {"Co(PF2)2* + F*": 18, "Co(PF2)(PF)* + 2 F*": 12, "Co(PF)(PF3)* + F*": 10, "Co(PF2)2F*": 6, "others": 16}, "formation_energy_eV": {"reaction": "Co(solid) + 5 HF(g) + 2 PH3(g) → Co(PF2)(PF3)* + 5.5 H2(g)", "rev-vdW-DF2": -4.6, "r²SCAN+rVV10": -4.81, "optB88-vdW": -4.82, "RPBE": -3.05, "range": "1.77 eV, 41% of their mean size (0.22 eV without RPBE)", "signs": "agree"}, "in_rev-vdW-DF2": {"bonded": "Co to 2 Al and 2 Co; P to 1 Co", "bonds_to_the_slab_Å": {"Co1–Co(s)": [2.22, 2.59], "Co1–Al(s)": [2.48, 2.69], "P7–Co(s)": [2.1]}, "own_bonds_Å": {"Co1–P3": 2.04, "F2–P3": 1.58, "P3–F4": 1.58, "P3–F5": 1.58, "Co1–P7": 2.05, "F6–P7": 1.61, "P7–F8": 1.61}, "bader_charge_e": -0.62, "bader_charges_e": {"Co1": -0.39, "F2": -0.79, "P3": 2.35, "F4": -0.79, "F5": -0.8, "F6": -0.81, "P7": 1.42, "F8": -0.81}, "work_function_eV": {"clean": 5.0, "with_it": 5.6}, "d_band_centre_of_the_bonded_atoms_when_clean_eV": -0.72, "largest_move_of_a_slab_atom_Å": 0.2, "wavenumbers_cm-1": "14 16 37 45 77 94 118 139 167 195 201 228 295 330 348 355 396 436 507 741 771 814 828 842", "poses_and_their_eV_above_it_on_the_structures_mesh": [["Co to 2 Al and 2 Co; P to 1 Co", 0.0], ["Co to 2 Al and 2 Co; P to 1 Co; P to 2 Al and 2 Co", 0.06], ["Co to 2 Al and 1 Co; P to 2 Al and 2 Co", 0.17], ["Co to 2 Al and 2 Co; P to 1 Co; P to 2 Al and 2 Co", 0.25]], "structure_Å": "Co1 0.00 0.00 1.63; F2 1.10 0.16 4.56; P3 0.14 0.82 3.50; F4 -1.16 0.91 4.40; F5 0.61 2.31 3.67; F6 -2.47 -1.64 2.85; P7 -1.08 -1.69 2.03; F8 -0.47 -2.90 2.90; Al(s) -1.76 0.77 0.06; Al(s) 1.51 -1.55 0.03; Co(s) 0.79 0.87 -0.25; Co(s) -1.02 -1.69 -0.06"}, "doubts": ["Some of these results are doubtful; see the notes after them."], "notes_on_the_results": {"doubts": ["In DFT 1 of its 6 starts didn't stay whole, and the lowest of those became Co(PF)(PF3)* + F*, so this minimum may be a high and short-lived one, whose energy is no guide to how strongly the face binds it."]}, "run_times": ["a search for a fragment's poses with the learned potential PET-MAD (72 atoms): 565 s on 16 vCPUs (AMD EPYC).", "relaxations with a learned potential, and not DFT (72 atoms): 37 s on one shared H100.", "rev-vdW-DF2 relaxation of a slab, 7 runs (64 to 72 atoms): 17 to 311 s each on 16 vCPUs (AMD EPYC, Intel Xeon).", "rev-vdW-DF2 single point on a slab, with a search for lower electronic states, 3 runs (64 to 72 atoms): 11 to 884 s each on 16 vCPUs (AMD EPYC, Intel Xeon).", "r²SCAN+rVV10 single point on a slab, with a search for lower electronic states, 2 runs (64 to 72 atoms): 66 to 276 s each on 16 vCPUs (AMD EPYC, Intel Xeon).", "optB88-vdW single point on a slab, with a search for lower electronic states, 2 runs (64 to 72 atoms): 23 to 84 s each on 16 vCPUs (AMD EPYC, Intel Xeon).", "RPBE single point on a slab, with a search for lower electronic states, 2 runs (64 to 72 atoms): 18 to 58 s each on 16 vCPUs (AMD EPYC, Intel Xeon).", "rev-vdW-DF2 force constants of an adsorbate by finite differences in the DFT code, 2 runs (72 atoms): 207 to 355 s each on 16 vCPUs (AMD EPYC, Intel Xeon)."]}